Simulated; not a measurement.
{"formula": "Cs3Ag2CdCl9", "space_group": "P-3m1", "property": "plasma frequency and Fermi velocity", "method": {"name": "r²SCAN+rVV10", "program": "The DFT code and BoltzTraP2 26.3.1", "known_error": "In our tests on 28 metals, its plasma frequencies missed the measured ones by 13% in the median and were mostly too high, most of all in the magnets Fe and FeSn, at 1.7 and 2.6 times the measured."}, "notes": ["BoltzTraP2 interpolated the bands from 181 irreducible k-points. The sums over the Fermi surface are at 300 K, without spin–orbit coupling. The plasma frequency is Drude's, unscreened. All electrons are taken to have one mean free path λ, which isn't calculated. Correlations that make electrons heavier are left out."], "caution": "The crystal's structure or ground state is in some doubt; see the notes after the results.", "structure": {"cell": {"a": 7.271, "c": 8.913}, "sites": [["Cs", "1a", 0, 0, 0], ["Cs", "2d", "1/3", "2/3", 0.3349], ["Ag", "2d", "1/3", "2/3", 0.8392], ["Cd", "1b", 0, 0, 0.5], ["Cl", "3e", 0.5, 0, 0], ["Cl", "6i", 0.1675, 0.8325, 0.6692]], "relaxed_in": "r²SCAN+rVV10", "starting_structure": "a calculated one from the Alexandria database"}, "values": {"plasma_frequency_eV": 1.65, "rms_fermi_velocity_1e5_m_per_s": 3.49, "resistivity_times_mean_free_path_1e-16_ohm_m2": 68.8, "lowest_plasma_frequency_eV": 1.4, "highest_plasma_frequency_eV": 1.76, "resistivity_times_mean_free_path_along_best_axis_1e-16_ohm_m2": 61.6, "resistivity_times_mean_free_path_along_worst_axis_1e-16_ohm_m2": 89.8}, "ground_state": {"method": "r²SCAN+rVV10", "program": "dft", "energy_above_hull_meV_per_atom": 19, "magnetic_order": "none"}, "notes_on_the_results": {"notes": ["The plasma frequency is 1.76 eV in the ab plane and 1.40 along c, with a root mean square of 1.65. On their own k-mesh, these sums have 0.23 states per eV and atom at the Fermi level.", "The resistivity times λ is 61.6 × 10⁻¹⁶ Ω m² in the ab plane and 89.8 along c, with a harmonic mean of 68.8.", "The remaining notes are on the crystal's structure and ground state.", "The ground state's Fermi level lies about 0.5 eV below a gap of about 2.4 eV, with 2 holes between them for every 15 atoms.", "By the formula's charges, there are holes on its Ag or its anions, which r²SCAN+rVV10 may spread too far. So the real crystal may have moments or a gap, as most other salts with such holes do in our calculations."]}, "run_times": {"this_property": ["r²SCAN+rVV10 single point with band energies, 5 runs (15 atoms, 144 k-points): from 13 s (bands at 31 k-points) to 28 s (bands at 181 k-points) on 16 vCPUs, summing to 94 s.", "BoltzTraP2, band interpolation and Boltzmann transport, 3 runs (15 atoms, 3 bands): from 2 s (181 irreducible k-points) to 3 s (62 irreducible k-points) on 4 vCPUs (AMD EPYC), summing to 8 s.", "Together these used 26 vCPU-minutes."]}}